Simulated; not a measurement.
{"formula": "K3GaO3", "space_group": "C2/m", "property": "orbital make-up of the electronic states", "method": {"name": "r²SCAN, with Löwdin's projections of the states", "program": "our DFT code", "known_error": "In our tests on 61 crystals, our DFT code and VASP agreed within 0.05 eV on a centre and 1 point on a share nine times in ten, but another choice of orbitals often changes a share by 10 to 60% of itself, and typically moves a centre by 0.1 eV, or by 0.3 for an early metal's d and 0.7 for a metal's p."}, "notes": ["Our DFT code projects the states on free atoms' orbitals, made orthogonal by Löwdin's method, and our own script averages over energy, so counts and shares are approximate.", "A shell's centre is the mean energy of the middle 80% of its filled states, over all its element's atoms, and its marks are the means around their 10% and 90% points. Its count includes its share of the bonds, so a formally empty shell has one too.", "What a shell has below the lowest energy that is counted, as in the 2s bands of N, O and F, is left out, so its count can be short.", "Energies are from the valence-band top, and states are counted down to −12 eV, or −17 for K 3p and Ga 4s. A shell may have gaps between its marks, so its centre is a mean and needn't be a level. Weight in a distant band can pull a mark far out, and the centre too.", "The shares of the highest filled and the lowest empty state are means over any states that are degenerate with them. Those within 0.3 eV can differ, since a flatter band nearby can outweigh that state.", "The remaining notes are on the crystal's structure and ground state.", "The gap in r²SCAN is typically 20 to 30% too narrow, by our tests."], "caution": "Some of these results are doubtful; see the notes after them.", "values": {"filled_shells": {"K 3p": {"electrons_per_atom": 6.0, "centre_eV": -12.46, "lower_mark_eV": -12.9, "upper_mark_eV": -12.0}, "Ga 4s": {"electrons_per_atom": 0.6, "centre_eV": -5.41, "lower_mark_eV": -16.1, "upper_mark_eV": -3.6}, "Ga 4p": {"electrons_per_atom": 0.8, "centre_eV": -2.17, "lower_mark_eV": -3.6, "upper_mark_eV": -1.1}, "O 2p": {"electrons_per_atom": 5.2, "centre_eV": -0.97, "lower_mark_eV": -3.2, "upper_mark_eV": -0.1}}, "shares_within_0.3_eV_of_the_valence_band_top_percent": {"O 2p": 95, "the rest": 5}, "shares_within_0.3_eV_of_the_conduction_band_bottom_percent": {"O 2p": 7, "Ga 4s": 4, "Ga 4p": 1, "the rest": 88}, "shares_of_the_highest_filled_state_percent": {"O 2p": 96, "the rest": 4}, "shares_of_the_lowest_empty_state_percent": {"O 2p": 4, "Ga 4s": 4, "Ga 4p": 1, "the rest": 91}}, "structure": {"cell": {"a": 7.108, "b": 11.042, "c": 6.453, "beta": 101.98}, "sites": [["K", "4g", 0, 0.1918, 0], ["K", "4h", 0, 0.2593, 0.5], ["K", "4i", 0.3735, 0, 0.1481], ["Ga", "4i", 0.1706, 0, 0.6471], ["O", "4i", 0.0978, 0, 0.3427], ["O", "8j", 0.2074, 0.3632, 0.2342]], "relaxed_in": "r²SCAN", "starting_structure": "a calculated one from the Materials Project"}, "ground_state": {"method": "r²SCAN", "program": "our DFT code", "energy_above_hull_meV_per_atom": 0, "magnetic_order": "none"}, "notes_on_the_results": {"notes": ["The highest energy at which K 3p holds most of the states is −12.01 eV, with no empty range between that and the next filled states.", "The rest of the states lies in shells that aren't named, such as most elements' outer s, or in no orbital, as between the atoms. At the conduction-band bottom it is so large that the named shells are a poor description. Most metals' empty p shells aren't projected on, so their neighbours' counts and shares take in part of that weight."]}, "run_times": {"this_property": ["Our DFT code, r²SCAN single point with density of states (14 atoms, 100 k-points, 900-point k-mesh for the density of states): 24 s on 16 vCPUs (AMD EPYC)."]}}